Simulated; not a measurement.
{"subject": "Diffusion of one Os adatom on Ru(10-10)", "series": ["Adatoms on Ru(10-10), in which the adatom changes", "Os adatoms on metals' hcp (10-10) faces, in which the substrate's metal changes"], "substrate": "The cell has Ru₆₄ and one adatom, in 10.76 × 8.49 Å at 90°, and is 23.3 Å high. It was cut from the hcp crystal (a = 2.691 Å in PBEsol, and r²SCAN+rVV10's c/a of 1.577), with close-packed rows along x, and its lowest 24 atoms are held. The clean slab was relaxed in each semilocal method, also from one random shake, which found nothing lower by over 0.02 eV. No other reconstruction was tried, whatever the real face does.", "method": {"PBEsol": "Plane-wave PAW in the DFT code, with a cutoff of 420 eV (the middle of a smooth one), 3 × 4 k-points shifted off Γ, Gaussian smearing of 0.15 eV extrapolated to zero, and a dipole correction. Sites and saddles were run without spin, unless a test of each found a lower magnetic state. Each site and saddle is converged to 0.03 eV/Å on DFT's own forces, and each saddle's DFT curvature along its path is negative or nearly zero, unless a doubt says otherwise. Forces had an SCF tolerance of 1e-6 eV an atom, which is looser than the default. Each energy had the default, and the program's search for lower electronic states. In a magnetic slab that search keeps the order of the slab's moments.", "r²SCAN+rVV10": "Converged in the same way at its own lattice constant (+0.2%), with a cutoff of 570 eV. Its points began at PBEsol's, and it had no search of its own for other sites or paths.", "RPBE": "Converged in the same way at its own lattice constant (+1.6%), with a cutoff of 420 eV. Its points began at PBEsol's, and it had no search of its own for other sites or paths.", "search": "The learned potential PET-MAD-S v1.6.0 and then PET-OMAD-S v1.0.0, corrected to this case's 40 PBEsol points, proposed the structures. From 10 unlike places it found 2 sites and traced 3 paths between sites, and 1 exchange with one surface atom, of which DFT followed the lowest if it came within about 0.6 eV of the hops. Every energy here is DFT's, but which sites a saddle joins, and the stability of each point in other directions, rest on that corrected potential.", "left_out": "The energies have no zero-point or thermal part, and no spin–orbit coupling. The cell is neutral, and the surface has no defects but those named."}, "known_errors": ["Against 87 measured barriers on flat faces, mostly of metals, r²SCAN+rVV10's median error is 26% (0.08 eV), more often too high than too low, which misses our mark of 20%. Between cases that share an adatom or a substrate and differ by over 0.1 eV, it has the right order in 169 of 186 pairs, with a mean error of 47% of the mean difference. The measurements have errors too, and those of different laboratories sometimes differ severalfold. On the 67 that all three have, the median errors are 25% in r²SCAN+rVV10, 26% in PBEsol and 19% in RPBE.", "Against 26 measured adsorption energies of metal atoms, nearly all on metals, r²SCAN+rVV10's median error is 26% (0.53 eV; always guessing the measured median gives 15%), and it binds too strongly in 21. That misses our mark of 10%.", "A harder search from other starts, begun on another potential, was made for 24 random cases of this sort. It changed none of 31 barriers by over 0.03 eV, and 2 more had a value in only one of the searches. Rearranged structures are only met by chance, and it met one over 0.1 eV below the usual search's lowest in 1 of those cases. In one its lowest site was 1.6 eV (20%) higher.", "In 15 random cases on flat metals, two more layers with a finer k-mesh and more vacuum changed barriers by a mean of 0.01 eV (2% of their mean size) and at most 0.03 eV, and adsorption energies by a mean of 0.04 eV (1% or less of their mean size) and at most 0.14 eV. In 1 case the larger cell gave no barrier. In one more the two cells' lowest sites were unlike structures, 2.8 eV apart.", "In 11 random cases on flat metals, a wider cell changed barriers by a mean of 0.01 eV (3% of their mean size) and at most 0.07 eV, and adsorption energies by a mean of 0.04 eV (1% of their mean size) and at most 0.11 eV. In one more the two cells' lowest sites were unlike structures, 1.1 eV apart."], "meanings": "An adsorption energy is from the clean slab and the free atom, and is negative where the atom binds. A barrier for hopping is the highest saddle on the lowest route that was found from the adatom's lowest site to a copy of it, less that site's energy. A structure counts as rearranged, and not as a site, if an atom of the slab has left its place, or if the adatom lies over 2 Å below where it would touch the slab from above (by covalent radii). In an exchange the adatom takes a surface atom's place, and that atom becomes the adatom. Its barrier also counts from the lowest site.", "doubts": ["Some of these results are doubtful; see the notes after them."], "energies_eV": {"barrier for hopping, in the easiest direction": {"PBEsol": 0.608, "r²SCAN+rVV10": 0.626, "RPBE": 0.564}, "barrier for hopping, in any other direction": {"PBEsol": 1.363, "r²SCAN+rVV10": 1.362, "RPBE": 1.095}, "barrier for exchange with a surface atom": {"PBEsol": 1.73, "r²SCAN+rVV10": 1.578, "RPBE": 1.498}, "adsorption energy": {"PBEsol": -7.793, "r²SCAN+rVV10": -6.807, "RPBE": -6.122}}, "agreement_between_methods": ["The barrier for hopping spans 0.062 eV among these 3 methods, or 10% of their mean size.", "The adsorption energy spans 1.671 eV among these 3 methods, or 24% of their mean size.", "Of the easiest hop and exchange, the easiest hop is lower in PBEsol, r²SCAN+rVV10 and RPBE.", "They agree on the sign of each energy that more than one of them gives."], "rates_per_second": {"about": "At 25, 100, 250 and 400 °C, for crossing one copy of that saddle from the site that its barrier counts from, by transition-state theory with no tunnelling or recrossing. Every method takes PBEsol's prefactors, which treat the adatom alone, on a held slab, as a quantum harmonic oscillator. The prefactors haven't been checked against measurements, and an error of 0.1 eV in a barrier changes a rate 49-fold at 25 °C and 5.6-fold at 400 °C.", "hopping, in the easiest direction": {"prefactor": "2.9e12, 2.9e12, 2.9e12, 2.9e12 (from vibrations of 2.1, 2.8 and 5.2 THz at the site, and 2.0 and 5.5 THz across the saddle)", "PBEsol": "1.5e2, 1.8e4, 4.0e6, 8.1e7", "r²SCAN+rVV10": "7.6e1, 1.0e4, 2.7e6, 6.0e7", "RPBE": "8.5e2, 7.0e4, 1.1e7, 1.7e8", "fastest_over_slowest": "11, 6.9, 4, 2.9"}, "hopping, in any other direction": {"prefactor": "1.4e12, 1.4e12, 1.4e12, 1.4e12 (from vibrations of 2.1, 2.8 and 5.2 THz at the site, and 3.9 and 5.6 THz across the saddle)", "PBEsol": "1.3e-11, 5.6e-7, 1.1e-1, 9.0e1", "r²SCAN+rVV10": "1.4e-11, 5.8e-7, 1.1e-1, 9.2e1", "RPBE": "4.4e-7, 2.3e-3, 4.1e1, 9.2e3", "fastest_over_slowest": "3.4e4, 4.2e3, 3.8e2, 1.0e2"}, "exchange with a surface atom": {"prefactor": "2.9e12, 2.9e12, 2.9e12, 2.9e12 (assumed to be that for hopping in the easiest direction, so these rates may be tenfold off or more)", "PBEsol": "1.7e-17, 1.3e-11, 6.3e-5, 3.2e-1", "r²SCAN+rVV10": "6.2e-15, 1.4e-9, 1.8e-3, 4.4e0", "RPBE": "1.4e-13, 1.7e-8, 1.1e-2, 1.8e1", "fastest_over_slowest": "8.3e3, 1.4e3, 1.7e2, 55"}}, "routes_in_PBEsol": {"barrier for hopping, in the easiest direction": "The route runs along the close-packed rows. On the corrected potential the route has 2 moves, of 1.5 and 1.5 Å, and advances by (2.7, 0.0) Å.", "barrier for hopping, in any other direction": "The route runs across the close-packed rows. On the corrected potential the route has 3 moves, of 1.5, 2.8 and 1.5 Å, and advances by (0.0, 4.2) Å.", "barrier for exchange with a surface atom": "On the corrected potential the Ru atom that is pushed out ends 4.2 Å from where the adatom was, across the close-packed rows."}, "sites_and_saddles_in_PBEsol": {"lowest site": {"place": "a long bridge, in the trough", "nearest_neighbours_A": "2 Ru at 2.48, 2 Ru at 2.49", "height_over_the_clean_slab's_outermost_atom_A": 1.4, "most_displaced_atom_of_the_slab": "Ru, by 0.06 Å", "adatom's_Bader_charge_e": -0.15, "adatom's_Hirshfeld_moment_muB": 0.0, "change_in_the_work_function_eV": -0.25, "atoms_around_the_adatom_A": "Os 0.00 0.00 0.00; Ru 1.37 0.00 -2.06; Ru -1.37 0.00 -2.06; Ru 0.00 -2.09 -1.35; Ru 0.00 2.09 -1.35; Ru 2.70 -2.14 -1.37; Ru 2.70 2.14 -1.37; Ru -2.70 2.14 -1.37; Ru -2.70 -2.14 -1.37"}, "saddle of the hop in the easiest direction": {"energy_over_the_lowest_site_eV": 0.608, "place": "0.5 Å from a hollow of the trough", "nearest_neighbours_A": "1 Ru at 2.32, 1 Ru at 2.43, 1 Ru at 2.56", "height_over_the_clean_slab's_outermost_atom_A": 1.43, "most_displaced_atom_of_the_slab": "Ru, by 0.18 Å", "adatom's_Bader_charge_e": -0.17, "adatom's_Hirshfeld_moment_muB": 0.0, "change_in_the_work_function_eV": -0.13, "adatom's_rough_share_of_the_motion_along_the_path": 0.9, "atoms_around_the_adatom_A": "Os 0.00 0.00 0.00; Ru -0.17 0.48 -2.27; Ru 1.17 -1.63 -1.36; Ru -1.49 -1.59 -1.33; Ru 1.13 2.53 -1.37; Ru -1.50 2.55 -1.38; Ru 2.54 0.46 -2.08; Ru -2.89 0.46 -2.08; Ru -0.18 -1.69 -3.68"}, "saddle of the hop in another direction": {"energy_over_the_lowest_site_eV": 1.363, "place": "a short bridge, on a row", "nearest_neighbours_A": "2 Ru at 2.25", "height_over_the_clean_slab's_outermost_atom_A": 1.8, "most_displaced_atom_of_the_slab": "Ru, by 0.20 Å", "adatom's_Bader_charge_e": -0.12, "adatom's_Hirshfeld_moment_muB": 0.0, "change_in_the_work_function_eV": -0.37, "adatom's_rough_share_of_the_motion_along_the_path": 0.93, "atoms_around_the_adatom_A": "Os 0.00 0.00 0.00; Ru 1.50 0.00 -1.68; Ru -1.50 0.00 -1.68; Ru 0.00 -2.07 -2.42; Ru 0.00 2.07 -2.42; Ru 0.00 0.00 -4.04"}, "saddle of the exchange": {"energy_over_the_lowest_site_eV": 1.73, "nearest_neighbours_A": "2 Ru at 2.34, 1 Ru at 2.35", "height_over_the_clean_slab's_outermost_atom_A": 1.06, "most_displaced_atom_of_the_slab": "Ru, by 1.24 Å, with its neighbours 1 Os at 2.35, 2 Ru at 2.37 Å", "adatom's_Bader_charge_e": -0.13, "adatom's_Hirshfeld_moment_muB": 0.0, "change_in_the_work_function_eV": -0.1, "adatom's_rough_share_of_the_motion_along_the_path": 0.28, "atoms_around_the_adatom_A": "Os 0.00 0.00 0.00; Ru -1.40 0.76 -1.72; Ru 1.40 0.75 -1.72; Ru 0.00 -2.33 -0.26; Ru 0.00 2.87 -1.00; Ru 2.66 -1.39 -0.97; Ru -2.66 -1.39 -0.97; Ru 1.35 -1.39 -3.27; Ru -1.35 -1.39 -3.27; Ru 2.71 2.86 -1.05; Ru -2.71 2.86 -1.05; Ru 0.00 0.70 -4.04; Ru -1.40 -3.56 -1.73; Ru 1.40 -3.56 -1.73"}, "end of the exchange": {"nearest_neighbours_A": "1 Ru at 2.48, 2 Ru at 2.59, 2 Ru at 2.62, 2 Ru at 2.63, 2 Ru at 2.69", "height_over_the_clean_slab's_outermost_atom_A": 0.03, "most_displaced_atom_of_the_slab": "Ru, by 2.53 Å, with its neighbours 1 Os at 2.48, 2 Ru at 2.51, 1 Ru at 2.53 Å", "place": "in the place of the atom that it pushed out", "adatom's_Bader_charge_e": -0.14, "adatom's_Hirshfeld_moment_muB": 0.0, "change_in_the_work_function_eV": -0.31, "atoms_around_the_adatom_A": "Os 0.00 0.00 0.00; Ru 0.00 -2.04 1.41; Ru 1.36 -2.08 -0.70; Ru -1.36 -2.08 -0.70; Ru 1.35 0.04 -2.24; Ru -1.35 0.04 -2.24; Ru 1.33 2.16 -0.68; Ru -1.33 2.16 -0.68; Ru 2.69 0.05 0.01; Ru -2.69 0.05 0.01; Ru 0.00 -2.08 -3.02; Ru 0.00 2.17 -2.99; Ru 0.00 -4.16 0.02"}, "other site 1": {"energy_over_the_lowest_site_eV": 0.588, "place": "0.7 Å from a hollow of the trough", "nearest_neighbours_A": "1 Ru at 2.37, 2 Ru at 2.38", "height_over_the_clean_slab's_outermost_atom_A": 1.48, "most_displaced_atom_of_the_slab": "Ru, by 0.12 Å", "adatom's_Bader_charge_e": -0.16, "adatom's_Hirshfeld_moment_muB": 0.0, "change_in_the_work_function_eV": -0.18, "atoms_around_the_adatom_A": "Os 0.00 0.00 0.00; Ru 0.00 -0.75 -2.25; Ru 1.40 1.35 -1.38; Ru -1.40 1.35 -1.38; Ru 1.33 -2.84 -1.43; Ru -1.33 -2.84 -1.43; Ru 2.72 -0.74 -2.13; Ru -2.72 -0.74 -2.13; Ru 0.00 1.41 -3.72; Ru 0.00 3.53 -2.13"}}, "clean_surface": {"work_function_eV": {"PBEsol": 4.86, "r²SCAN+rVV10": 4.87, "RPBE": 4.57}, "top_layer's_d_band_centre_from_the_Fermi_level_eV": {"PBEsol": {"Ru": -1.56}}, "largest_Hirshfeld_moment_of_an_atom_muB": {"PBEsol": 0.0, "r²SCAN+rVV10": 0.99, "RPBE": 0.15}}, "free_atom": {"moment_muB": {"PBEsol": 4.0, "r²SCAN+rVV10": 4.0, "RPBE": 4.0}}, "notes_on_the_results": {"doubts": ["For the saddle of the exchange, the program warned in r²SCAN+rVV10 that a lower magnetic order may exist.", "For the clean slab, the program warned in RPBE that it couldn't confirm the electronic state as the lowest.", "The methods give the adatom unlike spins at its lowest site, with 0.0 μB in PBEsol, 1.0 μB in r²SCAN+rVV10 and 0.0 μB in RPBE.", "The clean slab is magnetic in r²SCAN+rVV10 (up to 0.99 μB on an atom) and RPBE (up to 0.15 μB on an atom), but not in PBEsol. That magnetism may be an error of the functional, which its values then carry."]}, "run_times": ["r²SCAN+rVV10 relaxation of a bulk metal in the DFT code (2 atoms): 12 s on 8 vCPUs (AMD EPYC).", "r²SCAN+rVV10 relaxation of a clean slab (64 atoms): 2,455 s on 16 vCPUs (AMD EPYC).", "PBEsol relaxation of a bulk metal in the DFT code (2 atoms): 8 s on 8 vCPUs (AMD EPYC).", "PBEsol relaxation of a clean slab, 2 runs (64 atoms): 76 to 280 s each on 16 vCPUs (AMD EPYC).", "search for sites and paths on the learned potential PET-MAD-S v1.6.0 (65 atoms): 138 s on 8 vCPUs (AMD EPYC).", "PBEsol single points that steer the search in the DFT code, 5 runs (65 atoms): 10 to 16 s each on one H100.", "search for sites and paths on the learned potential PET-OMAD-S v1.0.0, corrected to the DFT points so far, 2 runs (65 atoms): 118 to 191 s each on 8 vCPUs (AMD EPYC, Intel Xeon).", "PBEsol points that settle a minimum, and its search for lower states, in the DFT code, 3 runs (65 atoms): 29 to 32 s each on one H100.", "PBEsol points that settle a saddle, and its search for lower states, in the DFT code, 3 runs (65 atoms): 43 to 78 s each on one H100.", "PBEsol single point of a clean slab, with the search for lower states, in the DFT code (64 atoms): 304 s on 16 vCPUs (AMD EPYC).", "PBEsol states of a free atom in the DFT code (1 atoms): 23 s on 8 vCPUs (AMD EPYC).", "PBEsol single points for the adatom's vibrations in the DFT code, 3 runs (65 atoms): 18 to 21 s each on one H100.", "r²SCAN+rVV10 single point of a clean slab, with the search for lower states, in the DFT code (64 atoms): 1,655 s on 16 vCPUs (AMD EPYC 9755).", "r²SCAN+rVV10 states of a free atom in the DFT code (1 atoms): 363 s on 8 vCPUs (AMD EPYC).", "r²SCAN+rVV10 points that settle a minimum, and its search for lower states, in the DFT code (65 atoms): 52 s on one H100.", "r²SCAN+rVV10 points that settle a saddle, and its search for lower states, in the DFT code, 3 runs (65 atoms): 79 to 134 s each on one H100.", "RPBE relaxation of a bulk metal in the DFT code (2 atoms): 8 s on 8 vCPUs (AMD EPYC).", "RPBE relaxation of a clean slab, 2 runs (64 atoms): 275 to 700 s each on 16 vCPUs (AMD EPYC).", "RPBE single point of a clean slab, with the search for lower states, in the DFT code (64 atoms): 971 s on 16 vCPUs (AMD EPYC).", "RPBE states of a free atom in the DFT code (1 atoms): 55 s on 8 vCPUs (AMD EPYC).", "RPBE points that settle a minimum, and its search for lower states, in the DFT code (65 atoms): 46 s on one H100.", "RPBE points that settle a saddle, and its search for lower states, in the DFT code, 3 runs (65 atoms): 57 to 98 s each on one H100."]}